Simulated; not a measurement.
{"formula": "BaSiF6", "space_group": "R-3m", "property": "Seebeck coefficient against doping and temperature", "of": {"carriers": "holes"}, "method": {"name": "Boltzmann equation at a constant relaxation time, on r²SCAN's bands with spin–orbit coupling", "program": "The DFT code and BoltzTraP2 26.3.1"}, "notes": ["BoltzTraP2 interpolated the bands from 94 k-points that symmetry leaves distinct, and misses further points near the edges by about 1 meV.", "Each mass is that of one parabolic band with as many holes and the same conductivity or Seebeck coefficient.", "The values without an axis are for grains of all orientations side by side.", "While one sign of carrier conducts, the coefficient depends on how the relaxation time changes with energy, and not on its length. The second set of values has scattering in proportion to the density of states, which in doped crystals missed measurements by more, nearly always falling short, and sometimes had the wrong sign.", "Doping only moves the Fermi level in the static crystal's bands, which is crude at 10²¹ per cm³. Phonon drag and polarons are left out, and whether the crystal can be so doped or so heated isn't calculated.", "The remaining notes are on the crystal's structure and ground state.", "The gap of a halide in r²SCAN is typically 25 to 35% too narrow, by our tests."], "caution": "Some of these results are doubtful; see the notes after them.", "values": {"net_doping_per_cm3": [1e+18, 1e+19, 1e+20, 1e+21], "seebeck_coefficient_microvolt_per_K": {"300 K": [662, 464, 270, 102], "600 K": [749, 551, 354, 166], "900 K": [794, 596, 398, 204]}, "seebeck_coefficient_with_scattering_by_density_of_states_microvolt_per_K": {"300 K": [608, 410, 219, 62], "600 K": [694, 495, 299, 114], "900 K": [742, 544, 346, 154]}, "seebeck_coefficient_by_axis_microvolt_per_K": {"a": {"300 K": [662, 464, 270, 102], "600 K": [748, 550, 352, 164], "900 K": [792, 593, 395, 201]}, "c": {"300 K": [663, 465, 270, 104], "600 K": [756, 557, 360, 176], "900 K": [808, 610, 412, 220]}}, "conductivity_over_relaxation_time_1e18_per_ohm_m_s": {"300 K": [0.008, 0.08, 0.79, 7.4], "600 K": [0.007, 0.07, 0.69, 6.4], "900 K": [0.0057, 0.057, 0.57, 5.2]}, "conductivity_over_relaxation_time_by_axis_1e18_per_ohm_m_s": {"a": {"300 K": [0.01, 0.1, 1.0, 9.4], "600 K": [0.0089, 0.089, 0.88, 8.2], "900 K": [0.0072, 0.072, 0.72, 6.6]}, "c": {"300 K": [0.0035, 0.035, 0.34, 3.2], "600 K": [0.0031, 0.031, 0.31, 2.9], "900 K": [0.0027, 0.027, 0.26, 2.5]}}, "fermi_level_below_the_valence_band_top_eV": {"300 K": [-0.13, -0.07, -0.01, 0.09], "600 K": [-0.33, -0.21, -0.09, 0.06], "900 K": [-0.55, -0.37, -0.19, 0.01]}, "conductivity_mass_in_electron_masses": {"300 K": [3.5, 3.5, 3.5, 3.8], "600 K": [4.0, 4.0, 4.1, 4.4], "900 K": [4.9, 4.9, 5.0, 5.4]}, "seebeck_mass_in_electron_masses": {"300 K": [3.7, 3.7, 3.7, 3.7], "600 K": [3.6, 3.6, 3.6, 3.6], "900 K": [3.4, 3.4, 3.4, 3.3]}, "highest_power_factor_over_relaxation_time_1e10_W_per_m_K2_s": {"300 K": 8.2, "600 K": 18, "900 K": 22}, "doping_at_that_power_factor_per_cm3": {"300 K": 5e+20, "600 K": 1e+21, "900 K": 1e+21}, "seebeck_coefficient_at_that_power_factor_microvolt_per_K": {"300 K": 141, "600 K": 166, "900 K": 204}, "gap_of_these_bands_eV": 8.79}, "structure": {"cell": {"a": 7.199, "c": 6.981}, "sites": [["Ba", "3a", 0, 0, 0], ["Si", "3b", 0, 0, 0.5], ["F", "18h", 0.1099, 0.8901, 0.643]], "relaxed_in": "r²SCAN", "starting_structure": "a measured one from the Crystallography Open Database"}, "ground_state": {"method": "r²SCAN", "program": "dft", "energy_above_hull_meV_per_atom": 0, "magnetic_order": "none"}, "notes_on_the_results": {"notes": ["The bands have a gap of 8.79 eV, against a gap of 8.79 eV without spin–orbit coupling.", "Within 0.3 eV of their top, the valence bands have maxima at Γ (one valley).", "The highest power factor is sought among the dopings of 10¹⁷ to 10²¹ per cm³ that give the coefficient the carriers' own sign, and leave the Fermi level within 0.5 eV of the gap. At 600 and 900 K it is still rising at one of those limits."], "on_the_method": {"known_error": "In our only tests with gaps over 1 eV in r²SCAN, on three oxides and TiCoSb, whose gaps reach 2.2 eV, it fell short of all 14 measured coefficients, typically by a third."}}, "run_times": {"this_property": ["r²SCAN+SOC single point with band energies, 2 runs (8 atoms, 100 k-points): 8 s (bands at 60 k-points) and 9 s (bands at 46 k-points) on 16 vCPUs (AMD EPYC).", "r²SCAN+SOC single point with band energies (8 atoms, 100 k-points, bands at 12 k-points): 10 s on 4 vCPUs (AMD EPYC).", "BoltzTraP2, band interpolation and Boltzmann transport (8 atoms, 8 bands, 94 irreducible k-points): 6 s on 4 vCPUs (AMD EPYC).", "BoltzTraP2, band interpolation and search for valleys (8 atoms, 8 bands, 94 irreducible k-points): 3 s on 4 vCPUs (AMD EPYC).", "Together these used 5.8 vCPU-minutes."]}}